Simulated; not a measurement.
{"formula": "Cu2O", "space_group": "Pn-3m", "property": "point defect", "of": {"defect": "C on O's site"}, "method": {"name": "HSE06 supercell at one k-point, with the atoms relaxed from where r²SCAN left them after a search in PBEsol, and corrected for its size, with r²SCAN's changes of energy in a larger supercell of 120 atoms", "program": "VASP 6.6.1, with our DFT code for the band gap and the permittivities, and pydefect 0.10.1 for the correction", "known_error": "Only two deep acceptors' levels were checked, which were 0.06 and 0.13 eV deeper than measured; those tests had no larger supercell and no relaxation in the hybrid."}, "notes": ["Only the nearest neighbours are listed, so longer bonds may be left out.", "The remaining notes are on the crystal's structure and ground state.", "r²SCAN binds monovalent Cu in oxides too weakly against divalent Cu and the metal, by about 0.1 eV for each Cu atom in our test against measurement. So it makes Cu₂O unstable against CuO and Cu, though the real one is stable.", "r²SCAN puts Cu's and Ag's filled d levels too high, so such a compound's gap is typically 0.8 to 1.5 eV too narrow, and can close."], "caution": "Some of these results are doubtful; see the notes after them.", "structure": {"origin_choice": 2, "cell": {"a": 4.246}, "sites": [["Cu", "4b", 0, 0, 0], ["O", "2a", 0.25, 0.25, 0.25]], "relaxed_in": "r²SCAN", "starting_structure": "a measured one from the Crystallography Open Database"}, "values": {"host_band_gap_eV": 2.03, "stable_charges": [1, 0, -1, -2], "transition_levels": [{"charges": "+1/0", "above_valence_band_eV": 0.1, "below_conduction_band_eV": 1.93}, {"charges": "0/-1", "above_valence_band_eV": 0.89, "below_conduction_band_eV": 1.13}, {"charges": "-1/-2", "above_valence_band_eV": 1.78, "below_conduction_band_eV": 0.25}], "capture_of_a_carrier": {"charge_before": 0, "captures": "electron", "zero_phonon_line_eV": 1.13, "relaxation_energy_eV": 0.12, "mean_phonon_energy_meV": 33, "huang_rhys_factor": 3.7, "classical_barrier_to_nonradiative_capture_eV": 2.15, "emission_peak_if_radiative_eV": 1.02, "emission_width_at_300_K_eV": 0.2}}, "ground_state": {"method": "r²SCAN", "program": "our DFT code", "energy_above_hull_meV_per_atom": 27, "magnetic_order": "none"}, "notes_on_the_results": {"notes": ["Charges from +2 to −2 were calculated, in a supercell of 54 atoms whose images lie 9.5 Å apart. There, at one mean-value k-point, away from Γ, VASP relaxed 19 defect structures with PBEsol, and then, with r²SCAN, the best at each charge that the defect held. A relaxation stops, often at its first step in the second functional, once it is predicted to gain under 4 meV more in the first or 8 meV in the second, and that gain is counted. One that runs out of steps may have up to 50 meV left. The size correction (after Kumagai and Oba) uses a static permittivity of 9.2.", "VASP then relaxed the perfect cell and five of the defect's structures in HSE06, on the same lattice. The perfect cell's atoms moved by up to 0.01 Å, which gained 0.01 eV, and the defect's structures were given the same moves beforehand. The valence-band top is the perfect cell's highest level, moved by r²SCAN's step from its k-point to the true top, and the gap of 2.0 eV is HSE06's by our DFT code.", "With r²SCAN, VASP also relaxed the states that are stable or nearly so in a larger supercell, of 120 atoms whose images lie 12.7 Å apart, and corrected them likewise. That changed their energies by −0.26 eV at +2, −0.16 eV at +1, +0.09 eV at 0, +0.06 eV at −1 and 0.00 eV at −2. HSE06 wasn't run in that cell, and its energies at those charges are given the same changes. A still larger cell might move a level by up to as much again, either way.", "As the Fermi level rises through the gap, the defect's charge goes from +1 to 0, then −1, then −2. (+1/0) lies 0.10 eV above the valence-band top and 1.93 eV below the conduction-band bottom. (0/−1) lies 0.89 eV above the valence-band top and 1.13 eV below the conduction-band bottom. (−1/−2) lies 1.78 eV above the valence-band top and 0.25 eV below the conduction-band bottom.", "Counting from the valence-band top, the study from r²SCAN's energies, in the same gap, has (+2/+1) at 0.40 eV; (+1/0) at 0.57 eV; (0/−1) at 1.29 eV; (−1/−2) at 1.98 eV.", "At a charge of −2, it has 4 Cu at 1.83 Å, where O had 4 Cu at 1.84 Å. At a charge of −1, with one unpaired electron and 46% of the atoms' spin on one C and two Cu, it has 4 Cu at 1.82 to 1.86 Å, where O had 4 Cu at 1.84 Å, and lies 0.3 Å off the site. At a charge of 0, it has 4 Cu at 1.81 to 1.86 Å, where O had 4 Cu at 1.84 Å, and lies 0.3 Å off the site. At a charge of +1, with one unpaired electron and 50% of the atoms' spin on one O, one C and three Cu, it has 1 O at 1.25 Å and 3 Cu at 1.90 to 1.95 Å, where O had 4 Cu at 1.84 Å, and lies 0.4 Å off the site, and one O atom has moved 2.7 Å towards the defect's site.", "The defect's own relaxation in HSE06 gained 0.18 eV at +2, 0.20 eV at +1, 0.02 eV at 0, 0.02 eV at −1 and 0.01 eV at −2.", "At a charge of 0 the defect can capture an electron from the conduction-band bottom, which frees 1.13 eV. The atoms then move, by 2.8 amu^½ Å in mass-weighted distance, and give 0.12 eV to phonons, so the emission peaks at 1.02 eV. Of that relaxation, 0.03 eV is the correction for the cell's size, mostly for the ions' polarisation beyond it. The motion and its forces are only those within the cell. By the forces that set off that motion, the phonons' mean energy is 33 meV, and so the Huang–Rhys factor is 3.7. That makes the band 0.15 eV wide at half its height in the cold, and 0.20 eV at 300 K. The two states' parabolas cross 2.2 eV up, which is the classical barrier to capture without light. Any error in HSE06's gap passes into these energies. Stiff modes rule the phonons' mean energy, so the Huang–Rhys factor is a lower bound. In our one test, HSE06 put the emission of C in GaN 0.6 eV too low.", "That near the conduction-band bottom, and at so high a charge, (−1/−2) may not lie in the gap at all, given the error of the correction for the cell's size.", "The level (+1/0) lies so near the valence-band top that the charge +1 may not be stable."]}, "run_times": {"this_property": ["Our DFT code, r²SCAN single point (6 atoms, 108 k-points): 4 s on 4 vCPUs (AMD EPYC).", "Our DFT code, HSE06 single point (6 atoms, 256 k-points): 11 s on 16 vCPUs (AMD EPYC).", "Our DFT code, r²SCAN single point with band energies (6 atoms, 256 k-points, bands at 4 k-points): 6 s on 4 vCPUs (AMD EPYC).", "Our DFT code, r²SCAN DFPT Γ-point phonons, permittivity and Born charges with their ground state (6 atoms, 500 k-points, 500-point k-mesh for the density and further k-points of its own for the field's response): 13 s on 16 vCPUs (AMD EPYC).", "pydefect, finite-size charge corrections, 33 runs: 2 to 3 s each on 4 vCPUs, summing to 73 s.", "Its runs, timed or not, include those on the perfect crystal, and the semilocal search for the defect's structures."]}}